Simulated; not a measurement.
{"material": "perovskite CaTiO₃, as a (001) film at +2% biaxial strain", "wanted": "its permittivity, soft modes and gap, as a capacitor's dielectric", "series": ["perovskite ATiO₃, as a (001) film at +2% biaxial strain: A changes", "perovskite CaTiO₃, as a (001) film under biaxial strain: the strain changes", "perovskite CaTiO₃, as a (hkl) film at +2% biaxial strain: the film's plane changes", "perovskite CaMO₃, as a (001) film at +2% biaxial strain: M changes"], "method": "Plane-wave PAW DFT in VASP 6.6.1 (a patched build, r10), at 0 K and without spin, in a neutral periodic cell, Ca₄Ti₄O₁₂. It has a cutoff of 600 eV, mostly the GW potentials, a correction for Pulay stress, and 16 k-points, moved a quarter of a step off Γ. The learned potential PET-MAD searched for distortions from 34 shaken starts, in 2 orientations, and PBEsol relaxed its lowest 3 minima and went on from the lowest. Each functional relaxed the atoms and the lattice itself, and went on downhill wherever a vibration at Γ was unstable, alone or with a strain, whose stiffness was taken from the learned potential. So only distortions with this cell's period were tried. The film is a bulk cell with no surfaces, which can stretch and shear out of its plane. Its strain is counted from the stress-free cell's lattice in the same functional, made cubic at its own volume, and is positive in tension. Force constants are by central differences: along all 57 directions in PBEsol, and along the soft and polar ones (10 in r²SCAN+rVV10 and 11 in the LDA) in the others, with PBEsol's between the rest. Optical permittivities and Born charges are by perturbation theory, which VASP doesn't have for meta-GGAs. So each permittivity that is labelled r²SCAN+rVV10 has that functional's structure and forces, but PBEsol's optical part and Born charges on that structure. For fields of 1 MV/cm, the atoms are relaxed at fixed strain under the field's forces on their zero-field Born charges, with the symmetry that the field leaves. Gaps are on a finer mesh through Γ. A hybrid's is for the r²SCAN+rVV10 structure, as PBEsol's gap there plus the hybrid's change from it on a coarse mesh. The dielectric-dependent hybrid is PBE0 with its share of exact exchange set to 1 over PBEsol's mean optical permittivity there.", "definitions": "Permittivities are relative and at fixed strain, for one domain with classical ions at 0 K, and have no part from moving walls, hopping defects or carriers. a, b and c are the conventional axes of the ideal perovskite structure, as this cell deforms them. Where it shears them, values along a, b and c are along the three perpendicular directions that lie nearest to them. A mean is a third of the trace. A numerical range is for every force constant being 0.1 eV/Å² stiffer or softer, and a permittivity is given as over a value where a direction that carries a dipole is too flat to resolve. The permittivity between two fields is the change in electric displacement over the change in field, each applied to the relaxed cell. An axis's soft mode is the lowest transverse vibration that gives at least a tenth of the ions' permittivity along it, or else the one that gives most. Where several give about a tenth, a slight change in the forces can change which that is. Even with no strain, a film's plane can split equal vibrations, and so their share. A negative frequency is an imaginary one. A polar distortion is one that allows a polarisation which the ions on their ideal sites wouldn't, and may be only a dopant's off-centring. Shifts are from the nearest ideal sites, less the anions' mean shift. Their polarisation has no part from the electrons, and includes that of the atoms that move around a dopant or vacancy, which isn't ferroelectricity. Space groups hold within 0.012 Å, and coordinations are Hoppe's effective ones. A cell's framework is the bonds of the cations on Ti's sites, up to 1.3 times each one's mean length. The cell counts as its phase while it keeps most of the ideal framework's bonds, gains few others, and keeps roughly its shape, so it may be tilted, distorted, or rebuilt around a dopant.", "known_errors": ["Against measurements, where the first method is judged by marks that were set beforehand. In these checks alone, a cell with any polar distortion counts as having a 1/ε of 0, since none of the measured crystals is ferroelectric.", "1/ε of titanates and KTaO₃ at room temperature, in r²SCAN+rVV10, PBEsol and the LDA: 5 values are off by a mean 46%, 61% and 32%, or with signs −43%, −61% and −12% (mark 20%). That misses. Scored again afterwards, with each polar cell's own permittivity: 5 values are off by a mean 36%, 42% and 32%, or with signs −33%, −41% and −12%.", "1/ε of rutile, titanates and BaZrO₃ under 50 K, in r²SCAN+rVV10, PBEsol and the LDA: 6 values are off by a mean 32%, 49% and 31%, or with signs −27%, −49% and −2.7% (mark 20%). That misses.", "1/ε between undoped oxides or their axes, in r²SCAN+rVV10, PBEsol and the LDA: 20 changes are off by 23%, 24% and 26% of their mean size (mark 50%); the sign is right in 20, 20 and 20 of 20 (mark 80%). That passes. Scored again afterwards, with each polar cell's own permittivity: 20 changes are off by 24%, 26% and 26% of their mean size; the sign is right in 20, 19 and 20 of 20.", "Whether a crystal, alloy or strained film is ferroelectric when cold, in r²SCAN+rVV10, PBEsol and the LDA: it's right in 17, 15 and 17 of 19 (mark 80%). That passes.", "Anatase's soft mode under strain, with no measurement on strained rutile, in r²SCAN+rVV10, PBEsol and the LDA: 3 changes are off by 113%, 121% and 62% of their mean size (mark 50%); the sign is right in 3, 3 and 3 of 3 (mark 100%). That misses.", "SrTiO₃'s permittivity between ±1 MV/cm at room temperature, from a fit that is probably extrapolated, and which of two directions in rutile a field lowers more, in r²SCAN+rVV10, PBEsol and the LDA: 1 value is off by 39%, 54% and 17%, or with signs 39%, 54% and 17% (mark 30%); the sign is right in 1, 1 and 1 of 1 (mark 100%). That misses.", "Undoped oxides' soft modes at room temperature, in r²SCAN+rVV10, PBEsol and the LDA: 11 values are off by a mean 17%, 27% and 15%, or with signs −14%, −27% and −9% (mark 15%). That misses.", "Lattice constants from rutile to RuO₂, IrO₂ and SnO₂, in r²SCAN+rVV10, PBEsol and the LDA: 6 changes are off by 10%, 17% and 16% of their mean size (mark 20%); the sign is right in 6, 6 and 6 of 6 (mark 100%). That passes.", "Undoped oxides' lattice constants at room temperature, in r²SCAN+rVV10, PBEsol and the LDA: 12 values are off by a mean 0.2%, 0.3% and 1.2%, or with signs −0.2%, −0.3% and −1.2% (mark 0.5%). That passes.", "Undoped oxides' optical permittivity, which for the first method is PBEsol's on its structure, in r²SCAN+rVV10, PBEsol and the LDA: 7 values are off by a mean 15%, 16% and 15%, or with signs 15%, 16% and 15% (mark 10%). That misses.", "Undoped oxides' gaps, mostly optical ones, in HSE06, the dielectric-dependent hybrid, r²SCAN+rVV10, PBEsol and the LDA: 18 values are off by a mean 8%, 6%, 29%, 42% and 40%, or with signs −2.6%, 3.0%, −29%, −42% and −40% (mark 10%); 11 changes are off by 38%, 20%, 38%, 48% and 43% of their mean size (mark 50%); the sign is right in 10, 11, 10, 9 and 10 of 11 (mark 80%). That passes.", "Undoped CaTiO₃'s permittivity in r²SCAN+rVV10 is about 290 to 590 along its axes, against a measured 170 at room temperature (quoted by Železný and others).", "A ferroelectric cell's permittivity is that of one frozen domain. So a dopant or strain that makes it more polar can lower it here, and yet raise it at room temperature, by bringing the Curie point nearer. No such permittivity has a check against measurements.", "A finer k-mesh moved a soft mode's force constant by up to 0.1 eV/Å² in rutile, anatase and SrTiO₃, which is about 3% of a permittivity of 100, and 30% of one of 1,000. Equivalent axes can differ by as much. Four cases were repeated whole on finer meshes, which moved their gaps by under 1%.", "In the first 63 repeats in Quantum ESPRESSO, with other potentials, PBEsol's 1/ε differed by a median 3%. Soft crystals differed more: KTaO₃'s permittivity was about 330 here and 2,500 there, and BaO's 109 and 75.", "The learned potential slightly favours polar forms. Of the first 135 cells that were searched again from another seed, two ended lower, by 1 and 4 meV per formula unit. "], "doubts": ["Some of these results are doubtful; see the notes after them."], "static_permittivity_normal_to_the_film": {"r²SCAN+rVV10": 78.9, "PBEsol": 82.4, "LDA": 72.8}, "static_permittivity_along_a_b_c": {"r²SCAN+rVV10": [68.1, 68.1, 78.9], "PBEsol": [61.2, 61.2, 82.4], "LDA": [90.7, 90.7, 72.8]}, "mean_static_permittivity": {"r²SCAN+rVV10": 71.7, "PBEsol": 68.3, "LDA": 84.8}, "principal_static_permittivities": {"r²SCAN+rVV10": [54.0, 78.9, 82.3], "PBEsol": [51.4, 71.0, 82.4], "LDA": [72.8, 78.6, 103]}, "optical_permittivity_along_a_b_c": {"PBEsol on the r²SCAN+rVV10 structure": [5.81, 5.81, 6.11], "PBEsol": [5.76, 5.76, 6.07], "LDA": [5.99, 5.99, 6.21]}, "normal to the film": {"static_permittivity's_numerical_range": {"r²SCAN+rVV10": [76.6, 81.4], "PBEsol": [79.8, 85.2], "LDA": [70.9, 74.9]}, "permittivity_between_fields_of_±1_MV_per_cm": {"r²SCAN+rVV10": 76.7, "PBEsol": 79.5, "LDA": 71.4}, "polarisation_gained_in_each_field_uC_per_cm2": {"r²SCAN+rVV10": [6.7, 6.7], "PBEsol": [6.95, 6.95], "LDA": [6.23, 6.23]}, "energy_stored_in_each_field_J_per_cm3": {"r²SCAN+rVV10": [3.28, 3.28], "PBEsol": [3.38, 3.38], "LDA": [3.07, 3.07]}}, "soft_mode_along_a_b_c_per_cm": {"r²SCAN+rVV10": [124, 124, 147], "PBEsol": [119, 119, 144], "LDA": [123, 123, 156]}, "its_share_of_the_ions'_permittivity": {"r²SCAN+rVV10": [0.11, 0.11, 0.18], "PBEsol": [0.11, 0.11, 0.31], "LDA": [0.17, 0.17, 0.34]}, "the_cell's_lowest_and_highest_optical_vibration_per_cm": {"PBEsol": [119, 789]}, "gap_eV": {"r²SCAN+rVV10": 3.07, "PBEsol": 2.72, "LDA": 2.59, "HSE06": 4.23, "dielectric-dependent hybrid": 4.23}, "dielectric-dependent_hybrid's_share_of_exact_exchange": 0.169, "space_group": {"r²SCAN+rVV10": "Pmn2_1, with a polar distortion", "PBEsol": "Pmn2_1, with a polar distortion", "LDA": "Pmn2_1, with a polar distortion"}, "a_b_c_A": {"r²SCAN+rVV10": [3.885, 3.885, 3.76], "PBEsol": [3.88, 3.88, 3.754], "LDA": [3.842, 3.842, 3.715]}, "angles_deg": {"r²SCAN+rVV10": [90.0, 90.0, 90.0], "PBEsol": [90.0, 90.0, 90.0], "LDA": [90.0, 90.0, 90.0]}, "volume_per_formula_unit_A3": {"r²SCAN+rVV10": 56.75, "PBEsol": 56.51, "LDA": 54.85}, "mean_polar_shift_of_Ti_along_a_b_c_A": {"r²SCAN+rVV10": [-0.094, -0.094, 0.0], "PBEsol": [-0.1, -0.1, 0.0], "LDA": [-0.075, -0.075, 0.0]}, "polarisation_of_the_ions'_shifts_by_formal_charges_uC_per_cm2": {"r²SCAN+rVV10": 19.1, "PBEsol": 20.4, "LDA": 15.6}, "mean_angle_at_the_anions_that_join_octahedra_deg": {"r²SCAN+rVV10": 154.2, "PBEsol": 153.7, "LDA": 153.3}, "as_a_film": {"normal_along_a_b_c": [0.0, 0.0, 1.0], "mean_stress_in_the_plane_GPa": {"r²SCAN+rVV10": 5.2, "PBEsol": 4.7, "LDA": 6.0}, "energy_over_the_stress-free_cell_meV_per_formula_unit": {"r²SCAN+rVV10": 42.0, "PBEsol": 37.5, "LDA": 49.0}}, "what_explains_them_in_r²SCAN+rVV10": {"by_element": {"Ca": {"mean_bond_A": 2.485, "shortest_bond_A": 2.306, "coordination": 7.7, "largest_shift_A": 0.26, "mean_PBEsol_born_charge_along_a_b_c_e": [2.49, 2.49, 2.4]}, "Ti": {"mean_bond_A": 1.948, "shortest_bond_A": 1.885, "coordination": 5.6, "largest_shift_A": 0.14, "mean_PBEsol_born_charge_along_a_b_c_e": [6.17, 6.17, 6.87]}, "O": {"largest_shift_A": 0.45, "mean_PBEsol_born_charge_along_a_b_c_e": [-2.89, -2.89, -3.09]}}, "framework's_bonds": {"ideal": 24, "lost": 0, "new": 0}, "valence_edge": {"over_the_mean_potential_at_the_oxygen_cores_eV": 121.82, "elements'_shares": {"O": 0.96}}, "conduction_edge": {"over_the_mean_potential_at_the_oxygen_cores_eV": 124.89, "elements'_shares": {"Ti": 0.9, "O": 0.08}}}, "changes": {"from": "perovskite CaTiO₃, as a (001) film at 0% biaxial strain", "1000 over the static permittivity normal to the film": {"r²SCAN+rVV10": 10.7, "PBEsol": 11.4, "LDA": 8.7, "methods_agree_on_the_sign": "yes"}, "1000 over the mean static permittivity": {"r²SCAN+rVV10": 11.6, "PBEsol": 13.7, "LDA": 6.6, "methods_agree_on_the_sign": "yes"}, "the permittivity between fields of ±1 MV/cm normal to the film": {"r²SCAN+rVV10": -112.3, "PBEsol": -126.5, "LDA": -73.6, "methods_agree_on_the_sign": "yes"}, "the gap, in eV": {"r²SCAN+rVV10": 0.23, "PBEsol": 0.3, "LDA": 0.17, "HSE06": 0.26, "dielectric-dependent hybrid": 0.36, "methods_agree_on_the_sign": "yes"}}, "r²SCAN+rVV10_structure": {"cell_A": [[3.885, 3.885, 0.0], [3.885, -3.885, 0.0], [0.0, 0.0, -7.521]], "fractional_positions": {"Ca": "0.9884 0.9559 0.5000; 0.0004 0.0370 0.0000; 0.5004 0.4630 0.5000; 0.4884 0.5441 0.0000", "Ti": "0.9832 0.4957 0.7466; 0.9832 0.4957 0.2534; 0.4832 0.0043 0.7534; 0.4832 0.0043 0.2466", "O": "0.0849 0.5217 0.5000; 0.9274 0.4813 0.0000; 0.2965 0.2875 0.7907; 0.4274 0.0187 0.5000; 0.2965 0.2875 0.2093; 0.5849 0.9783 0.0000; 0.2197 0.7907 0.7917; 0.2197 0.7907 0.2083; 0.7965 0.2125 0.7093; 0.7197 0.7093 0.7083; 0.7965 0.2125 0.2907; 0.7197 0.7093 0.2917"}}, "notes_on_the_results": {"doubts": ["In r²SCAN+rVV10, PBEsol and the LDA the cell is polar, so its permittivity may be a frozen ferroelectric's, and far from that at room temperature."]}, "run_times": ["a search with the learned potential PET-MAD, 2 runs (20 atoms): 85 to 93 s each on 16 vCPUs (AMD EPYC).", "PBEsol relaxation in VASP, 6 runs (20 atoms): 103 to 172 s each on 16 vCPUs (AMD EPYC, Intel Xeon).", "PBEsol forces on displaced atoms in VASP, 4 runs (20 atoms): 582 to 1,334 s each on 16 vCPUs (AMD EPYC).", "r²SCAN+rVV10 relaxation in VASP, 2 runs (20 atoms): 547 to 630 s each on 16 vCPUs (AMD EPYC).", "PBEsol permittivity and Born charges by perturbation theory in VASP, 3 runs (20 atoms): 824 to 1,019 s each on 16 vCPUs (AMD EPYC).", "r²SCAN+rVV10 forces on displaced atoms in VASP, 5 runs (20 atoms): 498 to 1,066 s each on 16 vCPUs (AMD EPYC, Intel Xeon).", "r²SCAN+rVV10 relaxation under constant forces in VASP (20 atoms): 593 s on 16 vCPUs (Intel Xeon).", "r²SCAN+rVV10 levels on a fine mesh in VASP (20 atoms): 796 s on 16 vCPUs (AMD EPYC).", "PBEsol relaxation under constant forces in VASP (20 atoms): 161 s on 16 vCPUs (AMD EPYC).", "PBEsol levels on a fine mesh in VASP, 3 runs (20 atoms): 107 to 199 s each on 16 vCPUs (AMD EPYC, Intel Xeon).", "LDA relaxation in VASP, 2 runs (20 atoms): 141 to 225 s each on 16 vCPUs (AMD EPYC).", "LDA forces on displaced atoms in VASP, 4 runs (20 atoms): 127 to 623 s each on 16 vCPUs (AMD EPYC).", "LDA permittivity and Born charges by perturbation theory in VASP (20 atoms): 613 s on 16 vCPUs (Intel Xeon).", "LDA relaxation under constant forces in VASP (20 atoms): 160 s on 16 vCPUs (AMD EPYC).", "LDA levels on a fine mesh in VASP (20 atoms): 223 s on 16 vCPUs (AMD EPYC).", "HSE06 single point in VASP, 2 runs (20 atoms): 452 to 455 s each on 32 vCPUs (AMD EPYC).", "dielectric-dependent hybrid single point in VASP (20 atoms): 357 s on 32 vCPUs (AMD EPYC)."]}